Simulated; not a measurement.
{"formula": "Bi2Se3", "space_group": "R-3m", "property": "the elastic constants, and the bulk, shear and Young's moduli", "method": {"name": "small strains, starting from the crystal as relaxed in r²SCAN", "program": "VASP 6.6.1", "run_in": "r²SCAN", "as_run": ["VASP strained the relaxed crystal, in r²SCAN."], "by_quantity": ["bulk modulus: r²SCAN, Hill's mean"], "in_general": "The cell is strained slightly along each independent direction, its atoms are relaxed, and the elastic constants are read from the stresses, in the ground state's own method and magnetic order. The moduli are Hill's means for a dense polycrystal at 0 K. They say how a perfect crystal gives at first, and nothing of when it yields or breaks. Our DFT code, VASP or ABINIT gives the forces and stresses, and our own scripts fit the constants to them. Outside our DFT code they also relax the atoms, and they correct VASP's stress for its cutoff."}, "notes": ["VASP strained the relaxed crystal, in r²SCAN."], "caution": "Some of these results are doubtful; see the notes after them.", "structure": {"cell": {"a": 4.164, "c": 30.222}, "sites": [["Bi", "6c", 0, 0, 0.3976], ["Se", "3a", 0, 0, 0], ["Se", "6c", 0, 0, 0.2178]], "relaxed_in": "r²SCAN", "starting_structure": "a measured one from the Crystallography Open Database"}, "values": {"bulk_modulus_in_GPa": 23, "shear_modulus_in_GPa": 15, "Young's_modulus_in_GPa": 36}, "notes_on_the_results": {"notes": ["Elastic constants in GPa (atoms relaxed under strains of about 1%, x along a and y in the plane of a and b): C₁₁ = 76.8, C₁₂ = 21.4, C₁₃ = 10.4, C₃₃ = 19.1, C₄₄ = 8.8, C₁₄ = −4.5.", "A polycrystal, by Hill's mean: bulk modulus 23.0 GPa, shear modulus 14.7 GPa, Young's modulus 36.3 GPa, Poisson's ratio 0.24. The crystal is so anisotropic that the mean is only a rough guide, since Reuss's and Voigt's bounds put the bulk modulus between 17.5 and 28.5 GPa and the shear modulus between 11.6 and 17.8 GPa."]}, "run_times": {"this_calculation": ["The learned potential PET-OMat, finite-difference Hessian to precondition DFT's relaxation, 5 runs (5 atoms): 7 to 9 s each on 4 vCPUs (Intel Xeon), summing to 40 s.", "VASP, r²SCAN relaxation in a fixed cell for the elastic constants, 5 runs (5 atoms, 432 k-points): from 1.7 min (2 steps) to 5.7 min (3 steps) on 16 vCPUs, summing to 21 min.", "VASP, r²SCAN single point for the elastic constants (5 atoms, 432 k-points): 1.9 min on 4 vCPUs (AMD EPYC).", "Together these used 5.9 vCPU-hours."]}}